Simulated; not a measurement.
{"formula": "Zr2Ni17", "space_group": "R-3m", "property": "orbital make-up of the electronic states", "method": {"name": "r²SCAN, with Löwdin's projections of the states", "program": "our DFT code", "known_error": "In our tests on 61 crystals, our DFT code and VASP agreed within 0.05 eV on a centre and 1 point on a share nine times in ten, but another choice of orbitals often changes a share by 10 to 60% of itself, and typically moves a centre by 0.1 eV, or by 0.3 for an early metal's d and 0.7 for a metal's p."}, "notes": ["Our DFT code projects the states on free atoms' orbitals, made orthogonal by Löwdin's method, and our own script averages over energy, so counts and shares are approximate.", "A shell's centre is the mean energy of the middle 80% of its filled states, over all its element's atoms, and its marks are the means around their 10% and 90% points. Its count includes its share of the bonds, so a formally empty shell has one too.", "Energies are from the Fermi level, and states are counted down to −12 eV, or −17 for Zr 4d. A shell may have gaps between its marks, so its centre is a mean and needn't be a level. Weight in a distant band can pull a mark far out, and the centre too.", "Densities of states are of both spins, and are converged to about 5%, except beside narrow peaks and in dips. Those at the Fermi level are averaged over about 0.1 eV, so beside a steep edge they take in its tail.", "The rest of the states lies in shells that aren't named, such as most elements' outer s, or in no orbital, as between the atoms. Most metals' empty p shells aren't projected on, so their neighbours' counts and shares take in part of that weight.", "The remaining notes are on the crystal's structure and ground state.", "r²SCAN can give a metal moments that are too large, or that the real one lacks, and can choose the wrong order."], "structure": {"cell": {"a": 8.081, "c": 11.826}, "sites": [["Zr", "6c", 0, 0, 0.3372], ["Ni", "6c", 0, 0, 0.1006], ["Ni", "9d", 0.5, 0, 0.5], ["Ni", "18f", 0.3023, 0, 0], ["Ni", "18h", 0.1647, 0.8353, 0.4875]], "relaxed_in": "r²SCAN", "starting_structure": "a calculated one from the Alexandria database"}, "values": {"filled_shells": {"Zr 4d": {"electrons_per_atom": 3.0, "centre_eV": -2.92, "lower_mark_eV": -5.1, "upper_mark_eV": -0.9}, "Ni 3d": {"electrons_per_atom": 8.8, "centre_eV": -2.2, "lower_mark_eV": -4.1, "upper_mark_eV": -0.6}}, "states_at_the_fermi_level_per_eV_per_atom": 1.01, "mean_states_per_eV_per_atom_in_ranges_from_the_fermi_level": {"−1.5 to 0 eV": 1.98, "−0.3 to 0 eV": 1.07, "0 to 0.3 eV": 0.94, "0 to 1.5 eV": 0.73}, "shares_at_the_fermi_level_percent": {"Ni 3d": 87, "Zr 4d": 4, "the rest": 8}, "states_at_the_fermi_level_per_eV_per_atom_of_its_element": {"Zr 4d": 0.41, "Ni 3d": 0.99}}, "ground_state": {"method": "r²SCAN", "program": "our DFT code", "energy_above_hull_meV_per_atom": 44, "magnetic_order": "ferromagnetic"}, "notes_on_the_results": {"notes": ["Within 1.5 eV of the Fermi level the density of states, per eV and atom and averaged over about 0.1 eV, is highest (2.63) at −1.10 eV. Within 1.5 eV of the Fermi level it is lowest (0.58) at +0.60 eV."]}, "run_times": {"this_property": ["Our DFT code, r²SCAN single point with density of states (19 atoms, 6×6×6 k-mesh, 11×11×11 k-mesh for the density of states, spin-polarised): 1.7 min on 16 vCPUs (AMD EPYC)."]}}